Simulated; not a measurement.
{"formula": "Ca3Al2P4", "space_group": "Pnnm", "property": "electronic permittivity and Born charges", "method": {"name": "HSE06 perturbation theory, with the ions held, on the structure from r²SCAN", "program": "dft", "known_error": "In our tests of HSE06 on 19 crystals without moments, the electronic permittivity was typically 2% from the measured one, and at worst 35% too low."}, "notes": ["The indices and the reflectance, at normal incidence, hold well below the gap and above the vibrations, and the polarisability is by Clausius and Mossotti's relation. A single permittivity is a mean over directions, and the single index and the reflectance follow from the mean electronic permittivity. The principal indices are listed lowest first, and the birefringence is their spread.", "Tensors have x along a and y in the plane of a and b, and a Born tensor is that of the atom at its site's listed position, with a row for each direction of the field. An element's sites are numbered in the structure's order.", "The structure's stability wasn't tested in HSE06.", "The remaining notes are on the crystal's structure and ground state.", "The gap in r²SCAN is typically 20 to 30% too narrow, by our tests."], "caution": "Some of these results are doubtful; see the notes after them.", "values": {"electronic_permittivity": 7.34, "refractive_index": 2.71, "principal_refractive_indices": [2.671, 2.708, 2.749], "birefringence": 0.079, "reflectance_below_the_gap": 0.212, "electronic_polarisability_Å3_per_formula_unit": 32.5, "electronic_permittivity_tensor": [[7.13, 0, 0], [0, 7.33, 0], [0, 0, 7.56]], "born_charges_e": [{"site": "Ca1", "mean": 2.17, "tensor": [[2.87, -0.04, 0], [-0.19, 1.53, 0], [0, 0, 2.1]]}, {"site": "Ca2", "mean": 2.39, "tensor": [[1.97, -0.47, 0], [-0.23, 2.93, 0], [0, 0, 2.26]]}, {"site": "Al", "mean": 2.24, "tensor": [[1.98, -0.22, 0], [-0.28, 2.1, 0], [0, 0, 2.64]]}, {"site": "P1", "mean": -2.78, "tensor": [[-2.98, 0.04, 0], [0.21, -2.88, 0], [0, 0, -2.48]]}, {"site": "P2", "mean": -2.93, "tensor": [[-2.4, -0.18, 0], [-0.14, -2.91, 0], [0, 0, -3.47]]}]}, "structure": {"cell": {"a": 6.6, "b": 15.237, "c": 3.987}, "sites": [["Ca", "2a", 0, 0, 0], ["Ca", "4g", 0.2902, 0.2002, 0], ["Al", "4g", 0.1226, 0.4182, 0], ["P", "4g", 0.234, 0.5667, 0], ["P", "4g", 0.2621, 0.8392, 0]], "relaxed_in": "r²SCAN", "starting_structure": "a calculated one from the Open Quantum Materials Database"}, "ground_state": {"method": "r²SCAN", "program": "dft", "energy_above_hull_meV_per_atom": 0, "magnetic_order": "none"}, "notes_on_the_results": {"notes": ["Where the gap without exact exchange is narrow or closed, as it is here, HSE06's electronic permittivity can be far off."]}, "run_times": {"this_property": ["HSE06 single point (18 atoms, 24 k-points): 34 s on 16 vCPUs (Intel Xeon).", "HSE06 DFPT permittivity and Born charges with their ground state (18 atoms, 24 k-points, 384-point k-mesh for the field's response in a reduced basis, 640-point k-mesh for the sum of the electric susceptibility, 6-point k-mesh for the exact exchange in that response): 76 min on 32 vCPUs (Intel Xeon).", "Together these used 41 vCPU-hours."]}}